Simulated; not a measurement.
{"formula": "ZnIn5Ga4", "space_group": "C2/m", "property": "optical response and colour of a metal", "method": {"name": "r²SCAN", "program": "dft", "known_error": "In our tests on 21 metals, its reflectance near 633 nm missed the measured one by 4 percentage points in the median, but by 19 to 28 in copper, TiN and AuAl₂, and in an earlier test by 38 in VN."}, "notes": ["The spectrum is that of independent particles, without local fields or spin–orbit coupling. The free electrons' damping isn't calculated, but taken as 0.1 eV. The transitions between bands are smeared by 0.1 eV, and their lifetimes, which would smooth peaks and dips, are left out.", "A reflectance is a flat surface's at normal incidence, and the colour is that of its mirror reflection in daylight. They and ε are means over polarisations. The film is free-standing and has that mean ε, and the sunlight is AM1.5G. The sphere is far smaller than the wavelength, and a value for a range is a mean over photon energy.", "The lowest plasmon is taken as the first energy at which ε₁ rises through zero with an ε₂ under 2, or under 5 if that zero is sharp. The strongest peak of energy loss can lie far higher. Over 8 eV ε₁ often grazes zero, so the plasmon can be many eV wide, and another zero could have counted. Its energy hasn't been tested against measurement."], "caution": "The crystal's structure or ground state is in some doubt; see the notes after the results.", "structure": {"cell": {"a": 16.486, "b": 3.245, "c": 8.417, "beta": 100.14}, "sites": [["Zn", "2a", 0, 0, 0], ["In", "2c", 0, 0, 0.5], ["In", "4i", 0.3045, 0, 0.3662], ["In", "4i", 0.3714, 0, 0.7397], ["Ga", "4i", 0.1808, 0, 0.9836], ["Ga", "4i", 0.4422, 0, 0.2001]], "relaxed_in": "r²SCAN", "starting_structure": "a calculated one from the Alexandria database"}, "values": {"unscreened_plasma_energy_of_free_electrons_eV": 7.53, "least_unscreened_plasma_energy_over_polarisations_eV": 6.93, "polarisation_of_plasmon_and_onset": "in the direction in which the crystal conducts best", "lowest_plasmon_eV": 11.9, "interband_onset_eV": null, "reflectance_percent": {"450 nm": 90, "550 nm": 91, "633 nm": 90, "650 nm": 90}, "permittivity_at_633_nm": {"ε1": -48, "ε2": 19}, "interband_ε2": {"0.5 eV": 275, "0.75 eV": 171, "1 eV": 95, "1.25 eV": 58, "1.5 eV": 38, "2 eV": 17, "3 eV": 4.9, "5 eV": 1.1}, "plasmonic_quality_−ε1/ε2_at_633_nm": 2.6, "colour_CIELAB": {"L*": 96, "a*": 0, "b*": 0, "C*": 0}, "sunlight_absorbed_by_an_opaque_piece_percent": 10, "daylight_through_a_10_nm_film_percent": 12, "width_of_hyperbolic_range_eV": 0.0, "absorption_of_a_small_sphere_in_water_um2_per_um3": {"400 to 700 nm": 3.1, "700 to 1350 nm": 0.83}, "mean_interband_ε2_from_800_to_2500_nm": 113}, "ground_state": {"method": "r²SCAN", "program": "dft", "energy_above_hull_meV_per_atom": 91, "magnetic_order": "none"}, "notes_on_the_results": {"notes": ["The free electrons' plasma energy is 7.53 eV (8.1 along b, 7.5 at 26° from a and 6.9 at 16° from c). The plasmon is given for light polarised in the direction in which the crystal conducts best. With the transitions between bands, the lowest plasmon lies at 11.90 eV, where that polarisation's ε₁ rises through zero and ε₂, with the free electrons' part, is 0.13.", "For light polarised in the direction in which the crystal conducts best, the ε₂ of the transitions between bands is already over 1 at 0.3 eV, the lowest energy that is looked at, so no onset is given. A clear window, in which it stays under 1 just above the plasmon, is looked for only where the plasmon lies under 5 eV.", "At 633 nm, depending on the polarisation, the reflectance runs from 88 to 92%, a contrast of 4 points.", "The absorption of a small sphere of it in water has no strong, clear peak between 0.5 and 5 eV, but rises to 51 μm² per μm³ by 5 eV. The sphere's plasmon needs ε₁ near −3.5 and a small ε₂.", "The remaining notes are on the crystal's structure and ground state.", "The crystal's relaxation moved far from the starting structure."]}, "run_times": {"this_property": ["r²SCAN single point with independent-particle optics (10 atoms, 320 k-points, 160-point k-mesh for the optics, 131 bands, k·p interpolation between the k-points): 64 s on 16 vCPUs (AMD EPYC)."]}}